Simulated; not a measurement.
{"formula": "PtCu4Zn4", "space_group": "I4/mmm", "property": "optical response and colour of a metal", "method": {"name": "r²SCAN", "program": "dft", "known_error": "In our tests on 21 metals, its reflectance near 633 nm missed the measured one by 4 percentage points in the median, but by 19 to 28 in copper, TiN and AuAl₂, and in an earlier test by 38 in VN."}, "notes": ["The spectrum is that of independent particles, without local fields or spin–orbit coupling. The free electrons' damping isn't calculated, but taken as 0.1 eV. The transitions between bands are smeared by 0.1 eV, and their lifetimes, which would smooth peaks and dips, are left out.", "A reflectance is a flat surface's at normal incidence, and the colour is that of its mirror reflection in daylight. They and ε are means over polarisations. The film is free-standing and has that mean ε, and the sunlight is AM1.5G. The sphere is far smaller than the wavelength, and a value for a range is a mean over photon energy.", "r²SCAN puts the filled d bands of Cu too high, so any transitions from them begin too low, in a true metal by some tenths of an eV.", "The lowest plasmon is taken as the first energy at which ε₁ rises through zero with an ε₂ under 2, or under 5 if that zero is sharp. The strongest peak of energy loss can lie far higher. Over 8 eV ε₁ often grazes zero, so the plasmon can be many eV wide, and another zero could have counted. Its energy hasn't been tested against measurement."], "values": {"unscreened_plasma_energy_of_free_electrons_eV": 7.7, "least_unscreened_plasma_energy_over_polarisations_eV": 7.53, "polarisation_of_plasmon_and_onset": "none, as they are those of the mean ε", "lowest_plasmon_eV": 12.85, "interband_onset_eV": null, "reflectance_percent": {"450 nm": 52, "550 nm": 61, "633 nm": 77, "650 nm": 79}, "permittivity_at_633_nm": {"ε1": -13, "ε2": 7.4}, "interband_ε2": {"0.5 eV": 111, "0.75 eV": 37, "1 eV": 15, "1.25 eV": 8.7, "1.5 eV": 6.6, "2 eV": 6.6, "3 eV": 9.5, "5 eV": 6.5}, "plasmonic_quality_−ε1/ε2_at_633_nm": 1.7, "colour_CIELAB": {"L*": 84, "a*": 7, "b*": 11, "C*": 13}, "sunlight_absorbed_by_an_opaque_piece_percent": 22, "daylight_through_a_10_nm_film_percent": 41, "width_of_hyperbolic_range_eV": 0.0, "absorption_of_a_small_sphere_in_water_um2_per_um3": {"400 to 700 nm": 24, "700 to 1350 nm": 1.7}, "mean_interband_ε2_from_800_to_2500_nm": 26}, "structure": {"cell": {"a": 7.896, "c": 3.699}, "sites": [["Pt", "2a", 0, 0, 0], ["Cu", "8i", 0.3402, 0, 0], ["Zn", "8h", 0.3306, 0.3306, 0]], "relaxed_in": "r²SCAN", "starting_structure": "a calculated one from the Alexandria database"}, "ground_state": {"method": "r²SCAN", "program": "dft", "energy_above_hull_meV_per_atom": 39, "magnetic_order": "none"}, "notes_on_the_results": {"notes": ["The free electrons' plasma energy is 7.70 eV (7.5 across c and 8.0 along c). With the transitions between bands, the lowest plasmon lies at 12.85 eV, where the mean ε₁ rises through zero and ε₂, with the free electrons' part, is 1.6.", "Up to 8 eV, the mean ε₂ of the transitions between bands has a local peak of 9.9 at 3.2 eV. It is already over 1 at 0.3 eV, the lowest energy that is looked at, so no onset is given. A clear window, in which it stays under 1 just above the plasmon, is looked for only where the plasmon lies under 5 eV.", "At 633 nm, by axis, ε is −11 + 8.2i across c and −15 + 6.0i along c. Depending on the polarisation, it reflects 74% across c and 84% along c, a contrast of 11 points by the unrounded values.", "The absorption of a small sphere of it in water has no strong, clear peak between 0.5 and 5 eV, but rises to 79 μm² per μm³ by 5 eV. The sphere's plasmon needs ε₁ near −3.5 and a small ε₂."]}, "run_times": {"this_property": ["r²SCAN single point with independent-particle optics (9 atoms, 648 k-points, 116 bands, k·p interpolation between the k-points): 87 s on 4 vCPUs (AMD EPYC)."]}}